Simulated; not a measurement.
{"formula": "Ni5Ga2Si", "space_group": "I4/mmm", "property": "electric field gradients and quadrupole couplings", "method": {"name": "r²SCAN", "program": "our DFT code", "known_error": "In our tests on 74 crystals, 83 quadrupole couplings of various elements lay typically 10% from the measured ones, and within 25% four times in five, though small ones can be far off."}, "notes": ["The gradients are for atoms at rest. Vzz is the tensor's principal value of largest size. A coupling is the size of eQVzz/h, for the isotope's tabulated quadrupole moment Q (Stone, IAEA, INDC(NDS)-0833, 2021). A site's number counts its element's sites in the structure's order."], "caution": "Some of these results are doubtful; see the notes after them.", "structure": {"cell": {"a": 3.637, "c": 13.535}, "sites": [["Ni", "2a", 0, 0, 0], ["Ni", "8g", 0, 0.5, 0.1212], ["Ga", "4e", 0, 0, 0.2442], ["Si", "2b", 0, 0, 0.5]], "relaxed_in": "r²SCAN", "starting_structure": "a calculated one from the Alexandria database"}, "values": {"sites": {"Ni1": {"Vzz_1e21_V_per_m2": -5.28, "asymmetry": 0.0, "isotope": "61Ni", "quadrupole_coupling_size_MHz": 20.7, "highest_NQR_line_MHz": 10.3}, "Ni2": {"Vzz_1e21_V_per_m2": -3.42, "asymmetry": 0.26, "isotope": "61Ni", "quadrupole_coupling_size_MHz": 13.4, "highest_NQR_line_MHz": 6.77}, "Ga": {"Vzz_1e21_V_per_m2": -4.27, "asymmetry": 0.0, "Vzz_axis": "along c", "isotope": "69Ga", "quadrupole_coupling_size_MHz": 17.6, "highest_NQR_line_MHz": 8.82}, "Si": {"Vzz_1e21_V_per_m2": -0.06, "asymmetry": 0.0}}}, "ground_state": {"method": "r²SCAN", "program": "our DFT code", "energy_above_hull_meV_per_atom": 88, "magnetic_order": "none"}, "notes_on_the_results": {"notes": ["By Löwdin's projections, Ga's p orbital along the axis of Vzz holds 0.99 electrons, and the two across it 0.78 each on average. These counts move charge from anions to cations, so they compare only between sites with like neighbours, and to about 0.03 electron. In our tests such counts followed large changes of a gradient, but not always those of about 10%.", "The gradient at Ni1 and Ni2 is less sure than the known error says. In our repeats of gradients over 0.3 × 10²¹ V/m² that passed our other checks, our DFT code's and VASP's sizes differed by over a quarter at 17 of 48 sites of Ni and 12 of 44 of Ir, against 4% of all others.", "At Ni1, Ni2 and Si, a coarser mesh of k-points may change the gradient by up to a quarter, or by 0.04 × 10²¹ V/m² where it is small."]}, "run_times": {"this_property": ["Our DFT code, r²SCAN single point with electric field gradients (8 atoms, 4,608 k-points): 19 s on 16 vCPUs (AMD EPYC).", "Our DFT code, r²SCAN single point with electric field gradients (8 atoms, 2,352 k-points): 33 s on 4 vCPUs (AMD EPYC).", "Our DFT code, r²SCAN single point (8 atoms, 1,125 k-points): 12 s on 4 vCPUs (AMD EPYC).", "Together these used 8.1 vCPU-minutes."]}}